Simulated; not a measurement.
{"formula": "Co2AuZn3", "space_group": "Cmmm", "property": "magnetic moments under pressure", "method": {"name": "r²SCAN, from cells of slightly less and more volume with the shape and atoms relaxed, at 0 K", "program": "dft", "known_error": "In our tests of r²SCAN on three strongly magnetic metals, the net moment's fall with pressure was within 12% of the measured one in two of them, but three times too small in YFe₂, and in 29 crystals whose d ln m/d ln V was 1 or more, another meta-GGA found no magnetic order in half, and typically differed by a factor of two in the rest."}, "notes": ["The values leave out spin–orbit coupling.", "The remaining notes are on the crystal's structure and ground state.", "r²SCAN puts the magnetic metals Cr, Fe and Co too low in energy beside many of their compounds, so one that has been made can seem unstable, most of all where that element is among its competing phases.", "r²SCAN can give a metal moments that are too large, or that the real one lacks, and can choose the wrong order."], "caution": "The crystal's structure or ground state is in some doubt; see the notes after the results.", "structure": {"cell": {"a": 3.839, "b": 11.66, "c": 3.586}, "sites": [["Co", "4i", 0, 0.3311, 0], ["Au", "2a", 0, 0, 0], ["Zn", "2c", 0.5, 0, 0.5], ["Zn", "4j", 0, 0.1753, 0.5]], "relaxed_in": "r²SCAN", "starting_structure": "a guess, made by putting other elements into a known structure and scaling its cell"}, "values": {"log_moment_slope_with_log_volume": 0.73, "hydrostatic_bulk_modulus_GPa": 143}, "ground_state": {"method": "r²SCAN", "program": "dft", "energy_above_hull_meV_per_atom": 77, "magnetic_order": "ferromagnetic"}, "notes_on_the_results": {"notes": ["With 2% less and more volume (steps of 0.02 in ln V), and the shape and atoms relaxed, in the same magnetic order, the pressure changes by +3.00 and −2.71 GPa, which is a bulk modulus of 143 GPa. Each 1% of volume changes a by 0.29%, b by 0.34% and c by 0.37%.", "The integral of the spin density's size, which is 0.61 μB per atom, changes by −1.45% when squeezed and by +1.46% when stretched, so d ln m/d ln V is 0.73. The net moment changes by −0.021 and +0.024 μB per formula unit.", "The remaining notes are on the crystal's structure and ground state.", "The crystal's relaxation moved far from the starting structure."]}, "run_times": {"this_property": ["r²SCAN relaxation in a fixed cell, 8 runs (6 atoms, 1,080 k-points, spin-polarised): from 19 s (1 step) to 48 s (3 steps) on 16 vCPUs (Intel Xeon), summing to 3.6 min."]}}